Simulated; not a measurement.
{"formula": "C15H18O2S", "space_group": "P2_1", "property": "refractive index and optical absorption", "method": {"name": "r²SCAN+rVV10 by independent particles, moved to HSE06's gap, without excitons, local fields, phonons or spin–orbit coupling", "program": "dft", "known_error": "In our tests on three crystals of molecules or rare-gas atoms the refractive index was 6 to 9% too high, partly because their relaxed cells are denser than the measured ones."}, "notes": ["Local fields, which are strong in a molecule or a molecular ion, would lower the index most along its bonds, and can halve the birefringence, though they hardly changed a carbonate's.", "The onsets rest on HSE06's gap, which is too narrow in such crystals, and leave out excitons, which lower a real edge and so take back much of that error, or reverse it. In our two tests, that gap lay 0.3 and 0.4 eV above the measured edge of absorption.", "Coordinates of k are in the reciprocal axes of the conventional cell.", "The remaining notes are on the crystal's structure and ground state.", "In a crystal of molecules, the gap in r²SCAN+rVV10 was typically 35 to 45% narrower than by G₀W₀ in our tests."], "values": {"refractive_index_at_long_wavelengths": 1.73, "electronic_permittivity": 3.0, "refractive_index_at_589_nm": 1.77, "refractive_index_at_589_nm_by_polarisation": {"at 14° from a": 1.65, "along b": 1.77, "at 21° from c": 1.89}, "birefringence_at_long_wavelengths": 0.202, "birefringence_at_589_nm": 0.237, "abbe_number": 24, "onset_of_direct_absorption_at_1_per_μm_eV": 4.33, "onset_above_band_gap_eV": 0.09, "onset_of_direct_absorption_at_10_per_μm_eV": 4.6, "direct_absorption_at_589_nm_per_μm": 0, "efficiency_of_an_ideal_solar_cell_0.5_μm_thick_by_direct_absorption_percent": 0.0}, "structure": {"cell": {"a": 7.501, "b": 5.207, "c": 17.246, "beta": 97.36}, "sites": [["C", "2a", 0.0021, 0, 0.1498], ["C", "2a", 0.0307, 0.7083, 0.2651], ["C", "2a", 0.0885, 0.3945, 0.7822], ["C", "2a", 0.1243, 0.6688, 0.9042], ["C", "2a", 0.1582, 0.7708, 0.3231], ["C", "2a", 0.1642, 0.8685, 0.4929], ["C", "2a", 0.1925, 0.862, 0.5742], ["C", "2a", 0.2404, 0.0656, 0.4533], ["C", "2a", 0.291, 0.054, 0.6163], ["C", "2a", 0.301, 0.5289, 0.9274], ["C", "2a", 0.3402, 0.2581, 0.4951], ["C", "2a", 0.3629, 0.2533, 0.5763], ["C", "2a", 0.3759, 0.4298, 0.8546], ["C", "2a", 0.4036, 0.5706, 0.1521], ["C", "2a", 0.4489, 0.7958, 0.1244], ["H", "2a", 0.0148, 0.5075, 0.2484], ["H", "2a", 0.0088, 0.5857, 0.9962], ["H", "2a", 0.0447, 0.8374, 0.1164], ["H", "2a", 0.0824, 0.722, 0.4611], ["H", "2a", 0.1203, 0.5557, 0.7447], ["H", "2a", 0.1234, 0.1055, 0.1729], ["H", "2a", 0.1337, 0.7072, 0.6043], ["H", "2a", 0.1515, 0.8481, 0.8745], ["H", "2a", 0.2434, 0.6253, 0.3539], ["H", "2a", 0.2794, 0.3654, 0.9652], ["H", "2a", 0.3095, 0.0517, 0.6797], ["H", "2a", 0.2737, 0.4851, 0.1327], ["H", "2a", 0.3544, 0.8981, 0.0822], ["H", "2a", 0.3986, 0.6571, 0.9601], ["H", "2a", 0.3979, 0.5969, 0.8175], ["H", "2a", 0.4018, 0.4096, 0.4646], ["H", "2a", 0.4391, 0.4051, 0.6084], ["H", "2a", 0.5059, 0.9674, 0.8048], ["O", "2a", 0.0419, 0.7441, 0.9712], ["O", "2a", 0.251, 0.2631, 0.8106], ["S", "2a", 0.2103, 0.0878, 0.3501]], "relaxed_in": "r²SCAN+rVV10", "starting_structure": "a measured one from the Crystallography Open Database"}, "ground_state": {"method": "r²SCAN+rVV10", "program": "dft", "energy_above_hull_meV_per_atom": 187, "magnetic_order": "none"}, "notes_on_the_results": {"notes": ["Every transition is moved up by 0.80 eV, which makes the least direct gap 4.32 eV, as in HSE06. The band gap in HSE06 is 4.25 eV, and without phonons nothing is absorbed between the two.", "The transition across r²SCAN+rVV10's least direct gap, at a point near k = (0.13, 0, 0), is weak: its Kane energy 2|p|²/m is 0.14 eV, as a mean over polarisations. The first transition at that point whose mean Kane energy is 1 eV or more lies 0.49 eV higher.", "Some polarisation reaches 1 per μm at 4.32 eV, and at 4.57 eV all of them do, a spread of 0.25 eV. The first polarisation lies along b and the last at 14° from a, 90° apart.", "Up to 11 eV, the mean ε₂, smoothed by 0.1 eV, has peaks of 4.3 at 4.7 eV, 0.98 at 5.5 eV and 4.3 at 6.2 eV."]}, "run_times": {"this_property": ["HSE06 single point with band energies (72 atoms, 8 k-points, bands at 6 k-points): 47 s on 16 vCPUs (AMD EPYC).", "r²SCAN+rVV10 single point with independent-particle optics (72 atoms, 32 k-points, 16-point k-mesh for the optics, 263 bands, k·p interpolation between the k-points): 56 s on 16 vCPUs (AMD EPYC).", "r²SCAN+rVV10 single point with independent-particle optics (72 atoms, 32 k-points, 1 k-point for the optics, 106 empty bands): 41 s on 16 vCPUs (AMD EPYC).", "Together these used 38 vCPU-minutes."]}}